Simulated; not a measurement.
{"formula": "NbS3", "space_group": "P-1", "property": "point defect", "of": {"defect": "Br on S's site", "site": ["S", "2i", 0.0352, 0.133, 0.837]}, "method": {"name": "r²SCAN+rVV10 supercell at one k-point, searched from several starting structures in PBEsol, corrected for its size, and set against HSE06's band edges", "program": "VASP 6.6.1, with our DFT code for the band edges and the permittivity, and pydefect 0.10.1 for the correction", "known_error": "Twenty donors' levels were 0.15 eV from measured ones on average, but the seven deeper than 0.1 eV were 0.4 off and the worst 1.4; formation energies were 0.5 eV off for Schottky and Frenkel pairs, nearly all in halides, and a like calculation of neutral oxygen vacancies was 0.8 eV off."}, "notes": ["Br₂ is taken as no richer than at 1000 K and 1 bar, and all else is at 0 K.", "Only the nearest neighbours are listed, so longer bonds may be left out."], "caution": "The crystal's structure or ground state is in some doubt; see the notes after the results.", "values": {"host_band_gap_eV": 1.09, "stable_charges": [1, -1], "transition_levels": [{"charges": "+1/-1", "above_valence_band_eV": 0.59, "below_conduction_band_eV": 0.5}], "formation_energy_with_fermi_level_at_valence_band_top_eV": {"+1": 1.09, "-1": 2.27}, "formation_energy_with_fermi_level_in_mid_gap_eV": 1.64, "growth_for_these_energies": {"favours_the_defect": "most", "chemical_potentials_from_elements_at_0_K_eV": {"Br": -1.08, "S": -0.13}, "in_equilibrium_with": ["Br₂ gas at 1000 K and 1 bar", "solid NbS₂ from the Materials Project"]}}, "structure": {"cell": {"a": 4.995, "b": 6.755, "c": 9.184, "alpha": 90.07, "beta": 97.19, "gamma": 90.02}, "sites": [["Nb", "2i", 0.2137, 0.0973, 0.3447], ["Nb", "2i", 0.2166, 0.6492, 0.3537], ["S", "2i", 0.0244, 0.6229, 0.8127], ["S", "2i", 0.0352, 0.133, 0.837], ["S", "2i", 0.26, 0.3661, 0.544], ["S", "2i", 0.2651, 0.8856, 0.5633], ["S", "2i", 0.3661, 0.8678, 0.1564], ["S", "2i", 0.3779, 0.3764, 0.1857]], "relaxed_in": "r²SCAN+rVV10", "starting_structure": "a calculated one from the Materials Project"}, "ground_state": {"method": "r²SCAN+rVV10", "program": "our DFT code", "energy_above_hull_meV_per_atom": 21, "magnetic_order": "none"}, "notes_on_the_results": {"notes": ["Charges from +1 to −1 were calculated, in a supercell of 64 atoms whose images lie 11.4 Å apart. There, at one mean-value k-point, away from Γ, VASP relaxed eleven defect structures with PBEsol, and then, with r²SCAN+rVV10, the best at each charge that the defect held. A relaxation stops, often at its first step in the second functional, once it is predicted to gain under 4 meV more in the first or 8 meV in the second, and that gain is counted. One that runs out of steps may have up to 50 meV left. The size correction (after Kumagai and Oba) uses a static permittivity of 6.5 to 13.2 by axis. Of three sites it is on the one that is lowest at a charge of +1, by 0.18 and 0.89 eV in PBEsol. Its other charges were started only there, and on another site its levels may differ. Of the six sites that S has, only three were calculated.", "Aligned by the mean electrostatic potential, HSE06's valence-band top lies 0.36 eV below r²SCAN+rVV10's, and its conduction-band bottom 0.28 eV above r²SCAN+rVV10's, whose gap is 0.45 eV with the supercell's settings. Unless it is said below, a deep level stays put while those edges move, so its depth changes by that edge's shift.", "The level (+1/−1) takes more than one electron at once (negative U), and there the charge 0 lies 0.40 eV higher by a hydrogen-like estimate.", "At a charge of +1, it has 2 Nb at 2.72 to 2.75 Å and 2 S at 2.74 to 2.88 Å, where S had 1 S at 2.01 Å and 2 Nb at 2.50 Å, and lies 0.4 Å off the site. At a charge of −1, it has 2 Nb at 2.73 Å and 3 S at 2.78 to 3.32 Å, where S had 2 S at 2.01 to 3.34 Å and 2 Nb at 2.50 Å, and lies 0.4 Å off the site.", "The remaining notes are on the crystal's structure and ground state.", "The crystal lies 21 meV per atom above another structure of this formula, one from the Materials Project in space group P2_1/m.", "In r²SCAN+rVV10, a gap as narrow as this crystal's is often half the real one, or less."]}, "run_times": {"this_property": ["Our DFT code, r²SCAN single point, 2 runs (16 atoms): 10 s (36 k-points) and 17 s (128 k-points) on 4 vCPUs.", "Our DFT code, r²SCAN single point with band energies, 2 runs (16 atoms, 84 k-points): 8 s (bands at 76 k-points) and 23 s (bands at 230 k-points) on 16 vCPUs.", "Our DFT code, r²SCAN single point with band energies, 3 runs (16 atoms): from 12 s (84 k-points, bands at 30 k-points) to 19 s (84 k-points, bands at 15 k-points) on 4 vCPUs, summing to 49 s.", "Our DFT code, HSE06 single point with band energies (16 atoms, 64 k-points, bands at 5 k-points): 87 s on 32 vCPUs (AMD EPYC).", "Our DFT code, r²SCAN DFPT Γ-point phonons, permittivity and Born charges with their ground state (16 atoms, 128 k-points, further k-points of its own for the field's response): 3.3 min on 16 vCPUs (AMD EPYC).", "pydefect, finite-size charge corrections, 11 runs: 2 to 3 s each on 4 vCPUs, summing to 26 s.", "Its runs, timed or not, include those on the perfect crystal, and any on an element, but not those behind its hull of competing phases."]}}